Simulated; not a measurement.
{"fragment": "CH3F", "formula": "CH3F", "face": "HfN(100)", "about": "Part of a network of reactions for the thermal atomic layer deposition of HfN on itself. The slab was cut from the crystal at rev-vdW-DF2's lattice (a = 4.529 Å), and is 6.9 Å thick, with its lowest 50% of atoms held and Hf and N outermost. In rev-vdW-DF2 it had the lowest surface energy of 6 endings with the film's own formula, of 6 low-index faces that aren't polar, each in its smallest cell. In rev-vdW-DF2's tests of this slab with Cl, CO and an adatom, a finer k-mesh than the energies' moved an energy of adsorption by up to 0.02 eV (1.1%), a wider cell (where the site was the same) by 0.01 eV (0.6%), and more held layers by 0.07 eV (3.0%), where the percentages are of those energies' mean size. Its low work function can bring the program's warning of density in the vacuum, but 7.5 Å more vacuum moved the energies of NH₃, NH₂ and Br by at most 0.001 eV (0.1% of their binding). Vibrations are taken on a rigid slab, so by the reduced mass the stretch of a bond to one of its N, other than H's, can be a quarter or more too low.", "method": "Plane-wave PAW DFT. rev-vdW-DF2 made the structures and vibrations, from starts that learned potentials proposed, and r²SCAN+rVV10, optB88-vdW and RPBE are single points on those structures. optB88-vdW is close kin to rev-vdW-DF2, so their agreement shows little, and RPBE has no dispersion, so it binds large fragments too weakly. A star marks what is adsorbed. Each fragment is alone in its cell on a clean face, where a film that grows is crowded and rough. Energies are electronic, with no zero-point energy unless they say so. The slab is Hf40N40, with its lowest 40 atoms held, in a cell of 1.03 nm² by 25 Å, with a dipole correction. Its k-mesh is 2×2 shifted for structures and 3×3 for energies, which are extrapolated from a Gaussian smearing of 0.2 eV. Each energy had a search for lower electronic states. rev-vdW-DF2's also tested for a magnet, and the other methods have spin only where it found one. Free molecules and solids were relaxed in rev-vdW-DF2 too, in cells and meshes of their own, and each method has one cutoff for them and the slab. Atoms count as bonded within 1.22 times the sum of their covalent radii plus 0.1 Å, and hollows of different stacking aren't told apart. Wavenumbers are with the slab held still, so by the reduced mass the stretch of a bond to one of its atoms is too low, by up to about half where that atom is much the lighter.", "search": "The learned potential PET-MAD relaxed 40 starts, which were made by docking it at random sites. It then tried 16 changes to the lowest. Another learned potential relaxed 96 more starts. DFT relaxed 5 of the proposed structures.", "known_errors": ["Against 9 binding energies of H, O and small molecules on Ru, Rh and Ir, derived from measurements, the mean absolute error was 0.33 eV (29% of the mean size) in rev-vdW-DF2, 0.49 (43%) in r²SCAN+rVV10, 0.33 (29%) in optB88-vdW and 0.29 (25%) in RPBE. In rev-vdW-DF2, all of them were too strong. RPBE's error is mostly that of NH₃ and two alkanes, which it binds too weakly or not at all. In rev-vdW-DF2, 7 differences between them of over 0.2 eV (0.61 on average) were 25% off, and 100% had the right sign. So rev-vdW-DF2 missed our pass mark (0.2 eV and 25%, with differences under 50% off and 85% right in sign). Trends between faces are barely tested. No measured case had a halogen, a precursor or a large ligand, or was on Mo or a compound.", "A random 75 early fragments were searched again, about three times as hard and from another seed. In rev-vdW-DF2 that found a state over 0.1 eV lower (3% of a mean formation energy) in 6 of them, by at most 0.8 eV. The larger ones among them had had about 50 to 65 starts on PET-MAD, where later ones have 112."], "adsorption_energy_eV": {"reaction": "CH3F(g) → CH3F*", "rev-vdW-DF2": -0.48, "r²SCAN+rVV10": -0.61, "optB88-vdW": -0.54, "RPBE": -0.01, "range": "0.60 eV, 146% of their mean size (0.13 eV without RPBE)", "signs": "too near zero to tell"}, "formation_energy_eV": {"reaction": "CH4(g) + HF(g) → CH3F* + H2(g)", "rev-vdW-DF2": 0.64, "r²SCAN+rVV10": 0.59, "optB88-vdW": 0.53, "RPBE": 1.2, "range": "0.67 eV, 91% of their mean size (0.11 eV without RPBE)", "signs": "agree"}, "desorption": {"about": "Whole, by detailed balance with an ideal gas, assuming that every collision sticks with no barrier, on 15 sites a nm². It may react sooner. The adsorbate's atoms vibrate harmonically on a rigid slab, with imaginary modes and those under 50 cm⁻¹ raised to that, which understates the entropy of what is loosely bound.", "°C": [200, 300, 400], "rev-vdW-DF2_zero_point_change_on_adsorbing_eV": 0.03, "free_energy_of_adsorption_at_10_Pa_eV": {"rev-vdW-DF2": [0.6, 0.81, 1.02], "r²SCAN+rVV10": [0.47, 0.68, 0.88], "optB88-vdW": [0.53, 0.74, 0.95]}, "log10_rate_constant_per_s": {"rev-vdW-DF2": [10.5, 11.2, 11.7], "r²SCAN+rVV10": [9.1, 10.0, 10.7], "optB88-vdW": [9.8, 10.6, 11.2], "range": [1.4, 1.2, 1.0]}, "unbound_at_this_structure_or_too_weakly_bound_for_a_rate_in": ["RPBE"]}, "in_rev-vdW-DF2": {"bonded": "F to 1 Hf", "bonds_to_the_slab_Å": {"F5–Hf(s)": [2.41]}, "own_bonds_Å": {"C1–H2": 1.1, "C1–H3": 1.1, "C1–H4": 1.1, "C1–F5": 1.43}, "bader_charge_e": -0.07, "bader_charges_e": {"C1": 0.47, "H2": 0.05, "H3": 0.05, "H4": 0.05, "F5": -0.68}, "work_function_eV": {"clean": 2.87, "with_it": 2.42}, "d_band_centre_of_the_bonded_atoms_when_clean_eV": 1.44, "largest_move_of_a_slab_atom_Å": 0.03, "wavenumbers_cm-1": "58 70 77 114 138 192 908 1139 1141 1406 1422 1435 2949 3046 3064", "structure_Å": "C1 0.00 0.00 3.12; H2 -1.04 0.26 2.87; H3 0.10 -0.33 4.16; H4 0.69 0.82 2.87; F5 0.36 -1.12 2.30; Hf(s) 0.35 -1.08 -0.11"}, "run_times": ["a search for a fragment's poses with the learned potential PET-MAD (85 atoms): 197 s on 16 vCPUs (AMD EPYC).", "relaxations with a learned potential, and not DFT (85 atoms): 11 s on one shared H100.", "rev-vdW-DF2 relaxation of a slab, 6 runs (80 to 85 atoms): 41 to 642 s each on 16 vCPUs (AMD EPYC, Intel Xeon).", "rev-vdW-DF2 single point on a slab, with a search for lower electronic states, 3 runs (80 to 85 atoms): 50 to 641 s each on 16 vCPUs (AMD EPYC, Intel Xeon).", "r²SCAN+rVV10 single point on a slab, with a search for lower electronic states, 2 runs (80 to 85 atoms): 185 to 372 s each on 16 vCPUs (AMD EPYC, Intel Xeon).", "optB88-vdW single point on a slab, with a search for lower electronic states, 2 runs (80 to 85 atoms): 68 to 113 s each on 16 vCPUs (AMD EPYC, Intel Xeon).", "RPBE single point on a slab, with a search for lower electronic states, 2 runs (80 to 85 atoms): 60 to 71 s each on 16 vCPUs (AMD EPYC).", "rev-vdW-DF2 force constants of an adsorbate by finite differences in the DFT code (85 atoms): 920 s on 16 vCPUs (Intel Xeon)."]}